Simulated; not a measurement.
{"formula": "Ba5AsI5", "space_group": "C2/m", "property": "plasma frequency and Fermi velocity", "method": {"name": "r²SCAN+rVV10", "program": "The DFT code and BoltzTraP2 26.3.1", "known_error": "In our tests on 28 metals, its plasma frequencies missed the measured ones by 13% in the median and were mostly too high, most of all in the magnets Fe and FeSn, at 1.7 and 2.6 times the measured."}, "notes": ["BoltzTraP2 interpolated the bands from 326 irreducible k-points. The sums over the Fermi surface are at 300 K, without spin–orbit coupling. The plasma frequency is Drude's, unscreened. All electrons are taken to have one mean free path λ, which isn't calculated. Correlations that make electrons heavier are left out."], "values": {"plasma_frequency_eV": 2.5, "rms_fermi_velocity_1e5_m_per_s": 4.86, "resistivity_times_mean_free_path_1e-16_ohm_m2": 39.8, "lowest_plasma_frequency_eV": 1.82, "highest_plasma_frequency_eV": 2.99, "resistivity_times_mean_free_path_along_best_axis_1e-16_ohm_m2": 28.9, "resistivity_times_mean_free_path_along_worst_axis_1e-16_ohm_m2": 68.5}, "structure": {"cell": {"a": 15.266, "b": 6.86, "c": 9.778, "beta": 109.06}, "sites": [["Ba", "2a", 0, 0, 0], ["Ba", "4i", 0.3411, 0, 0.1486], ["Ba", "4i", 0.3468, 0, 0.6906], ["As", "2b", 0, 0.5, 0], ["I", "2d", 0, 0.5, 0.5], ["I", "4i", 0.1577, 0, 0.8121], ["I", "4i", 0.172, 0, 0.3415]], "relaxed_in": "r²SCAN+rVV10", "starting_structure": "a calculated one from the Alexandria database"}, "ground_state": {"method": "r²SCAN+rVV10", "program": "dft", "energy_above_hull_meV_per_atom": 29, "magnetic_order": "none"}, "notes_on_the_results": {"notes": ["The plasma frequency is 2.99 eV along b, 2.56 at 8° from a and 1.82 at 8° from the normal to the ab plane, with a root mean square of 2.50. On their own k-mesh, these sums have 0.45 states per eV and atom at the Fermi level.", "The resistivity times λ is 28.9 × 10⁻¹⁶ Ω m² along b, 38.1 at 7° from a and 68.5 at 7° from the normal to the ab plane, with a harmonic mean of 39.8."]}, "run_times": {"this_property": ["r²SCAN+rVV10 single point with band energies, 5 runs (11 atoms, 108 k-points): from 13 s (bands at 139 k-points) to 37 s (bands at 320 k-points) on 16 vCPUs (AMD EPYC), summing to 1.8 min.", "BoltzTraP2, band interpolation and Boltzmann transport, 3 runs (11 atoms): from 2 s (4 bands, 53 irreducible k-points) to 3 s (5 bands, 326 irreducible k-points) on 4 vCPUs (Intel Xeon), summing to 7 s.", "Together these used 30 vCPU-minutes."]}}